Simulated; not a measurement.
{"formula": "C9H5ClINO", "space_group": "P2_1/c", "property": "electric field gradients and quadrupole couplings", "method": {"name": "r²SCAN+rVV10", "program": "dft", "known_error": "In our tests on 74 crystals, 83 quadrupole couplings of various elements lay typically 10% from the measured ones, and within 25% four times in five, though small ones can be far off."}, "notes": ["The gradients are for atoms at rest. Vzz is the tensor's principal value of largest size. A coupling is the size of eQVzz/h, for the isotope's tabulated quadrupole moment Q (Stone, IAEA, INDC(NDS)-0833, 2021). A site's number counts its element's sites in the structure's order.", "Spin–orbit coupling is left out, which can move the gradients at and beside I. In our tests it moved some heavy elements' by next to nothing, and Bi's in Bi₂Se₃ by over half.", "Our tests had no ²H, and no ¹⁴N in a molecule. Where water or a CH₃, NH₃ or NH₄ group turns, a measured coupling is an average, and can be far smaller.", "The remaining notes are on the crystal's structure and ground state.", "In a crystal of molecules, the gap in r²SCAN+rVV10 was typically 35 to 45% narrower than by G₀W₀ in our tests."], "caution": "Some of these results are doubtful; see the notes after them.", "structure": {"cell": {"a": 7.251, "b": 6.858, "c": 19.748, "beta": 106.38}, "sites": [["C", "4e", 0.0682, 0.241, 0.5005], ["C", "4e", 0.059, 0.7421, 0.6136], ["C", "4e", 0.1041, 0.6536, 0.2369], ["C", "4e", 0.11, 0.7378, 0.5518], ["C", "4e", 0.1644, 0.7339, 0.6877], ["C", "4e", 0.2079, 0.6595, 0.3076], ["C", "4e", 0.3271, 0.6149, 0.7105], ["C", "4e", 0.3686, 0.7206, 0.8301], ["C", "4e", 0.4275, 0.6077, 0.7815], ["H", "4e", -0.0212, 0.5605, 0.2192], ["H", "4e", 0.1646, 0.5696, 0.3455], ["H", "4e", 0.3732, 0.5269, 0.6728], ["H", "4e", 0.4479, 0.7153, 0.8855], ["H", "4e", 0.4484, 0.0131, 0.7012], ["O", "4e", 0.1339, 0.2364, 0.4015], ["N", "4e", 0.2148, 0.2265, 0.4742], ["I", "4e", 0.3796, 0.736, 0.5363], ["Cl", "4e", 0.1043, 0.2313, 0.5893]], "relaxed_in": "r²SCAN+rVV10", "starting_structure": "a measured one from the Crystallography Open Database"}, "values": {"sites": {"C1": {"Vzz_1e21_V_per_m2": -2.06, "asymmetry": 0.79}, "C2": {"Vzz_1e21_V_per_m2": -3.23, "asymmetry": 0.46}, "C3": {"Vzz_1e21_V_per_m2": 3.0, "asymmetry": 0.2}, "C4": {"Vzz_1e21_V_per_m2": 1.37, "asymmetry": 0.49}, "C5": {"Vzz_1e21_V_per_m2": -1.89, "asymmetry": 1.0}, "C6": {"Vzz_1e21_V_per_m2": 3.16, "asymmetry": 0.05}, "C7": {"Vzz_1e21_V_per_m2": 3.09, "asymmetry": 0.19}, "C8": {"Vzz_1e21_V_per_m2": 3.39, "asymmetry": 0.04}, "C9": {"Vzz_1e21_V_per_m2": 3.18, "asymmetry": 0.06}, "H1": {"Vzz_1e21_V_per_m2": 2.83, "asymmetry": 0.07, "isotope": "2H", "quadrupole_coupling_size_MHz": 0.196, "highest_NQR_line_MHz": 0.15}, "H2": {"Vzz_1e21_V_per_m2": 2.9, "asymmetry": 0.06, "isotope": "2H", "quadrupole_coupling_size_MHz": 0.2, "highest_NQR_line_MHz": 0.153}, "H3": {"Vzz_1e21_V_per_m2": 2.86, "asymmetry": 0.07, "isotope": "2H", "quadrupole_coupling_size_MHz": 0.198, "highest_NQR_line_MHz": 0.152}, "H4": {"Vzz_1e21_V_per_m2": 2.85, "asymmetry": 0.05, "isotope": "2H", "quadrupole_coupling_size_MHz": 0.197, "highest_NQR_line_MHz": 0.15}, "H5": {"Vzz_1e21_V_per_m2": 2.88, "asymmetry": 0.06, "isotope": "2H", "quadrupole_coupling_size_MHz": 0.199, "highest_NQR_line_MHz": 0.152}, "O": {"Vzz_1e21_V_per_m2": 17.3, "asymmetry": 0.34, "isotope": "17O", "quadrupole_coupling_size_MHz": 10.7, "highest_NQR_line_MHz": 3.15}, "N": {"Vzz_1e21_V_per_m2": 11.6, "asymmetry": 0.53, "isotope": "14N", "quadrupole_coupling_size_MHz": 5.75, "highest_NQR_line_MHz": 5.08}, "I": {"Vzz_1e21_V_per_m2": 129, "asymmetry": 0.04, "isotope": "127I", "quadrupole_coupling_size_MHz": 2138, "highest_NQR_line_MHz": 641}, "Cl": {"Vzz_1e21_V_per_m2": 37.2, "asymmetry": 0.11, "Vzz_axis": "towards a neighbouring C", "isotope": "35Cl", "quadrupole_coupling_size_MHz": 73.5, "highest_NQR_line_MHz": 36.8}}}, "ground_state": {"method": "r²SCAN+rVV10", "program": "dft", "energy_above_hull_meV_per_atom": 423, "magnetic_order": "none"}, "notes_on_the_results": {"notes": ["Among the atoms of Cl, Vzz lies along 2 different directions.", "By Löwdin's projections, Cl's p orbital along the axis of Vzz holds 1.24 electrons, and the two across it 1.92 each on average. These counts move charge from anions to cations, so they compare only between sites with like neighbours, and to about 0.03 electron. In our tests such counts followed large changes of a gradient, but not always those of about 10%.", "Where the asymmetry is near 1, Vzz's sign and axis say little.", "The remaining notes are on the crystal's structure and ground state.", "Its volume ends 6% smaller than in the measured structure from which it began. The calculation leaves out thermal and zero-point expansion."]}, "run_times": {"this_property": ["r²SCAN+rVV10 single point with electric field gradients (72 atoms, 50 k-points): 50 s on 16 vCPUs (Intel Xeon).", "r²SCAN+rVV10 single point (72 atoms, 50 k-points): 1.9 min on 16 vCPUs (Intel Xeon).", "Together these used 43 vCPU-minutes."]}}